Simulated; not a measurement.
{"formula": "Hf2RhIrAs2", "space_group": "Pm", "property": "point defect", "of": {"defect": "Sn on As's site", "site": ["As", "1b", 0.6249, 0.5, 0.3752]}, "method": {"name": "HSE06 supercell at one k-point, with the atoms held where r²SCAN left them after a search in PBEsol, and corrected for its size", "program": "VASP 6.6.1, with our DFT code for the band gap and the permittivities, and pydefect 0.10.1 for the correction"}, "notes": ["This method can miss carriers that trap themselves on low-spin Co in its oxides, so it may miss one on Ir and Rh here, and a shallow level may in truth be deep.", "Only the nearest neighbours are listed, so longer bonds may be left out.", "A shallow level's depth isn't the hybrid's own, since the model takes its mass and permittivity from the study in r²SCAN.", "The remaining notes are on the crystal's structure and ground state.", "The ground state's band edges weren't searched for again with spin–orbit coupling, so its gap with that may be too wide. The ground state's two gaps alone don't show whether spin–orbit coupling has inverted the bands."], "caution": "Some of these results are doubtful; see the notes after them.", "values": {"host_band_gap_eV": 0.56, "stable_charges": [0, -1], "transition_levels": [{"charges": "0/-1", "above_valence_band_eV": 0.01, "below_conduction_band_eV": 0.55, "kind": "shallow acceptor"}]}, "structure": {"cell": {"a": 7.436, "b": 4.293, "c": 14.236, "beta": 100.03}, "sites": [["Hf", "1a", 0, 0, 0], ["Hf", "1a", 0.2478, 0, 0.7499], ["Hf", "1a", 0.4981, 0, 0.5008], ["Hf", "1a", 0.7495, 0, 0.2484], ["Hf", "1b", 0.0023, 0.5, 0.5011], ["Hf", "1b", 0.2491, 0.5, 0.2484], ["Hf", "1b", 0.5, 0.5, 0.0011], ["Hf", "1b", 0.7522, 0.5, 0.7512], ["Rh", "1a", 0.1869, 0, 0.5631], ["Rh", "1a", 0.6876, 0, 0.0611], ["Rh", "1a", 0.9374, 0, 0.8135], ["Rh", "1b", 0.1862, 0.5, 0.0614], ["Ir", "1a", 0.4377, 0, 0.3128], ["Ir", "1b", 0.438, 0.5, 0.8132], ["Ir", "1b", 0.6882, 0.5, 0.5628], ["Ir", "1b", 0.9372, 0.5, 0.3131], ["As", "1a", 0.125, 0, 0.3754], ["As", "1a", 0.3744, 0, 0.124], ["As", "1a", 0.6254, 0, 0.8753], ["As", "1a", 0.8756, 0, 0.6258], ["As", "1b", 0.1244, 0.5, 0.8752], ["As", "1b", 0.3746, 0.5, 0.6255], ["As", "1b", 0.6249, 0.5, 0.3752], ["As", "1b", 0.8745, 0.5, 0.1241]], "relaxed_in": "r²SCAN", "starting_structure": "a calculated one from the Open Quantum Materials Database"}, "ground_state": {"method": "r²SCAN", "program": "our DFT code", "energy_above_hull_meV_per_atom": 0, "magnetic_order": "none"}, "notes_on_the_results": {"notes": ["Charges from +1 to −1 were calculated, in a supercell of 96 atoms whose images lie 11.4 Å apart. There, at one mean-value k-point, away from Γ, VASP relaxed nine defect structures with PBEsol, and then, with r²SCAN, the best at each charge that the defect held. A relaxation stops, often at its first step in the second functional, once it is predicted to gain under 4 meV more in the first or 8 meV in the second, and that gain is counted. One that runs out of steps may have up to 50 meV left. The size correction (after Kumagai and Oba) uses a static permittivity of 20, from our DFT code's perturbation theory with r²SCAN. That functional gives this crystal a direct gap of only 0.24 eV, so the permittivity is a rough one, from a coarse k-mesh that avoids the points of high symmetry. Of three sites it is on the one that is lowest at a charge of −1, by 0.18 and 0.25 eV in PBEsol. Its other charges were started only there, and on another site its levels may differ. Of the eight sites that As has, only three were calculated.", "VASP then ran HSE06 on two of the defect's structures and on the perfect cell, with the atoms held. Those are the states that were stable in r²SCAN or might become so, and the hybrid hasn't tested any other charge. The valence-band top is the perfect cell's highest level, moved by r²SCAN's step from its k-point to the true top, and the gap of 0.6 eV is HSE06's by our DFT code. These values leave out spin–orbit coupling, which narrows the ground state's gap by 0.08 eV.", "As the Fermi level rises through the gap, the defect's charge goes from 0 to −1. (0/−1) is shallow: no deeper state of its hole was found, and a hydrogen-like model with a calculated band mass of 0.41 free-electron masses binds it by roughly 0.014 eV. No positive state was found to be stable in the gap.", "Counting from the valence-band top, the study from r²SCAN's energies, in the same gap, has (0/−1) shallow, about 0.014 eV from the valence-band top by a hydrogen-like model.", "At a charge of −1, it has 4 Ir at 2.69 Å and 6 Hf at 3.06 Å, where As had 4 Ir at 2.63 Å and 6 Hf at 3.05 Å.", "In HSE06 some of the charge is in a band at a charge of 0, so that state is left out.", "These further numbers aren't settled. A state at a charge of 0 isn't counted, since some of the charge is in a band. If it is counted, then by HSE06's own states, at 0 and −1, (0/−1) lies 0.05 eV above the valence-band top. The energy of so spread a hole depends on the cell. At its one k-point, the perfect crystal's highest filled level lies 0.15 eV below the valence-band top, and the hole gains up to 0.07 eV by exchange with itself.", "The remaining notes are on the crystal's structure and ground state.", "In r²SCAN, a gap as narrow as this crystal's is often half the real one, or less."], "on_the_method": {"known_error": "Only two deep acceptors' levels were checked, which were 0.06 and 0.13 eV deeper than measured."}}, "run_times": {"this_property": ["Our DFT code, r²SCAN single point (24 atoms, 24 k-points): 35 s on 4 vCPUs (AMD EPYC).", "Our DFT code, HSE06 single point with band energies, 2 runs (24 atoms, 40 k-points): 13 min (bands at 5 k-points) and 13 min (bands at 2 k-points) on 32 vCPUs (AMD EPYC).", "Our DFT code, r²SCAN single point with band energies (24 atoms, 40 k-points, bands at 4 k-points): 55 s on 4 vCPUs (AMD EPYC).", "Our DFT code, r²SCAN DFPT permittivity and Born charges with their ground state (24 atoms, 18 k-points): 15 min on 16 vCPUs (AMD EPYC).", "Our DFT code, r²SCAN DFPT Γ-point phonons with their ground state (24 atoms, 18 k-points): 3.0 h on 16 vCPUs (AMD EPYC).", "pydefect, finite-size charge corrections, 9 runs: 2 to 3 s each on 4 vCPUs (AMD EPYC), summing to 26 s.", "Its runs, timed or not, include those on the perfect crystal, and the semilocal search for the defect's structures."]}}